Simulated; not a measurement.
{"formula": "YCo12B6", "space_group": "R-3m", "property": "plasma frequency and Fermi velocity", "method": {"name": "r²SCAN", "program": "The DFT code and BoltzTraP2 26.3.1", "known_error": "In our tests on 28 metals, its plasma frequencies missed the measured ones by 13% in the median and were mostly too high, most of all in the magnets Fe and FeSn, at 1.7 and 2.6 times the measured."}, "notes": ["BoltzTraP2 interpolated the bands from 358 irreducible k-points. The sums over the Fermi surface are at 300 K, without spin–orbit coupling. The plasma frequency is Drude's, unscreened. All electrons are taken to have one mean free path λ, which isn't calculated. Correlations that make electrons heavier are left out.", "These are the figures of the magnetic order that is given, and can change much with that order.", "The remaining notes are on the crystal's structure and ground state.", "r²SCAN puts the magnetic metals Cr, Fe and Co too low in energy beside many of their compounds, so one that has been made can seem unstable, most of all where that element is among its competing phases.", "r²SCAN can give a metal moments that are too large, or that the real one lacks, and can choose the wrong order."], "structure": {"cell": {"a": 9.342, "c": 7.358}, "sites": [["Y", "3a", 0, 0, 0], ["Co", "18g", 0.3674, 0, 0.5], ["Co", "18h", 0.0907, 0.9093, 0.3671], ["B", "18h", 0.1493, 0.8507, 0.6199]], "relaxed_in": "r²SCAN", "starting_structure": "a calculated one from the Materials Project"}, "values": {"plasma_frequency_eV": 2.76, "rms_fermi_velocity_1e5_m_per_s": 2.19, "resistivity_times_mean_free_path_1e-16_ohm_m2": 16.9, "lowest_plasma_frequency_eV": 2.44, "highest_plasma_frequency_eV": 2.91, "resistivity_times_mean_free_path_along_best_axis_1e-16_ohm_m2": 16.7, "resistivity_times_mean_free_path_along_worst_axis_1e-16_ohm_m2": 17.4, "spin_polarisation_of_current_percent": 55}, "ground_state": {"method": "r²SCAN", "program": "dft", "energy_above_hull_meV_per_atom": 22, "magnetic_order": "ferromagnetic"}, "notes_on_the_results": {"notes": ["The plasma frequency is 2.91 eV in the ab plane and 2.44 along c, with a root mean square of 2.76.", "The resistivity times λ is 16.7 × 10⁻¹⁶ Ω m² in the ab plane and 17.4 along c, with a harmonic mean of 16.9.", "The mean plasma frequency is 2.43 eV for the majority spin and 1.32 eV for the minority spin, which add in squares. In these sums the two spins have 0.21 and 0.38 states per eV and atom, with root-mean-square velocities of 3.23 and 1.30 × 10⁵ m/s. With one relaxation time, the current's spin polarisation is 55%, in favour of the majority spin."]}, "run_times": {"this_property": ["r²SCAN single point with band energies, 6 runs (19 atoms, 1,024 k-points, spin-polarised): from 37 s (bands at 55 k-points) to 64 s (bands at 320 k-points) on 16 vCPUs (AMD EPYC), summing to 5.3 min.", "BoltzTraP2, band interpolation and Boltzmann transport, 3 runs (19 atoms): from 8 s (22 bands, 146 irreducible k-points) to 9 s (23 bands, 358 irreducible k-points) on 4 vCPUs (Intel Xeon), summing to 26 s.", "Together these used 87 vCPU-minutes."]}}